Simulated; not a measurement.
{"formula": "NiPd6Au5", "space_group": "Immm", "property": "electric field gradients and quadrupole couplings", "method": {"name": "r²SCAN", "program": "dft", "known_error": "In our tests on 74 crystals, none a known magnet or with a U, 83 quadrupole couplings lay typically 10% from the measured ones, but small ones can be far off, and in four salts with nearly degenerate d orbitals Fe's Mössbauer splittings were mostly 1.6 to 3 times too large."}, "notes": ["Spin–orbit coupling is left out, which can move the gradients at and beside Au. In our tests it moved some heavy elements' by next to nothing, and Bi's in Bi₂Se₃ by over half.", "The gradients are those of the magnetic state, whose order, uneven filling of the orbitals or slight distortion can give a site a gradient or an asymmetry that the structure's symmetry forbids. An NQR line leaves out the hyperfine field of that order, which would split it.", "The remaining notes are on the crystal's structure and ground state.", "r²SCAN can give a metal moments that are too large, or that the real one lacks, and can choose the wrong order."], "caution": "Some of these results are doubtful; see the notes after them.", "values": {"sites": null}, "structure": {"cell": {"a": 4.012, "b": 7.839, "c": 12.004}, "sites": [["Ni", "2a", 0, 0, 0], ["Pd", "4h", 0, 0.2607, 0.5], ["Pd", "8l", 0, 0.244, 0.1636], ["Au", "2d", 0.5, 0, 0.5], ["Au", "4i", 0, 0, 0.3348], ["Au", "4j", 0.5, 0, 0.1656]], "relaxed_in": "r²SCAN", "starting_structure": "a calculated one from the Alexandria database"}, "ground_state": {"method": "r²SCAN", "program": "dft", "energy_above_hull_meV_per_atom": 34, "magnetic_order": "ferromagnetic", "kind_of_order_is_decided_in_this_method": false}, "notes_on_the_results": {"notes": ["The gradients are for atoms at rest. Vzz is the tensor's principal value of largest size, in 10²¹ V/m², and η its asymmetry. C_Q is the size of eQVzz/h, for ¹⁹⁷Au, which has spin 3/2 and Q = +547 mb (Stone, IAEA, INDC(NDS)-0833, 2021). A site's number counts its element's sites in the structure's order. None is given as a value, since a gradient at Au didn't settle.", "At Au1, Vzz = −1.64 along c and η = 0.74, so ¹⁹⁷Au has C_Q = 21.7 MHz and its NQR line at 11.8 MHz.", "The gradient at Au2 didn't settle, since its Vzz of about −0.24 changes by 0.07 on a coarser mesh of k-points.", "At Au3, Vzz = −2.93 along b and η = 0.72, so ¹⁹⁷Au has C_Q = 38.8 MHz and its NQR line at 21.0 MHz.", "Vzz at other sites: Ni −10.5 (with η = 0.88, so of unsure sign), Pd1 +2.67, Pd2 +2.43 to +2.56.", "At another element's site that isn't called unsure, a coarser mesh of k-points may change the gradient by up to a quarter, or by 0.04 × 10²¹ V/m² where it is small.", "The remaining notes are on the crystal's structure and ground state.", "The magnetic order is undecided, since an order that lay near or below parallel spins in rougher runs has no final run on this structure.", "A distortion to a lower symmetry shifts atoms by up to 0.02 Å, which is averaged out in the structure that is given."]}, "run_times": {"this_property": ["r²SCAN single point with electric field gradients (24 atoms, 540 k-points, spin-polarised, 800 eV cutoff): 13 min on 32 vCPUs (AMD EPYC).", "r²SCAN single point with electric field gradients (24 atoms, 240 k-points, spin-polarised, 800 eV cutoff): 20 min on 16 vCPUs (AMD EPYC).", "r²SCAN single point (24 atoms, 240 k-points, spin-polarised): 4.9 min on 16 vCPUs (AMD EPYC).", "Together these used 14 vCPU-hours."]}}